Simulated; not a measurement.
{"formula": "ZnMnCr4Se8", "space_group": "F-43m", "property": "dielectric response", "method": {"name": "r²SCAN finite displacements for the vibrations and the Born charges, by forces and Berry phases, and HSE06 perturbation theory for the electronic permittivity, at 0 K, in its magnetic order", "program": "dft", "known_error": "In our tests of this method on magnetic insulators in which HSE06 gave a value, most of them with a U, the electronic permittivity was typically 5% from the measured one (12 crystals, whose mean errors reached 10%), and the static one typically 7% (15, many measured at room temperature, whose mean errors reached 21%)."}, "notes": ["Perturbation theory here doesn't take r²SCAN with spin, so the electronic permittivity is HSE06's, on the same structure.", "The indices and the reflectance, at normal incidence, hold well below the gap and above the vibrations, and the polarisability is by Clausius and Mossotti's relation.", "Tensors have x along a and y in the plane of a and b, and a Born tensor is that of the atom at its site's listed position, with a row for each direction of the field. An element's sites are numbered in the structure's order.", "The listed frequencies are harmonic, at Γ and transverse, with each degenerate set given once. Stability away from Γ wasn't calculated.", "The static permittivity is for a cell that keeps its shape, so it leaves out any part from a piezoelectric strain.", "The remaining notes are on the crystal's structure and ground state.", "r²SCAN can choose the wrong magnetic order, or give one to a crystal that really has none."], "caution": "Some of these results are doubtful; see the notes after them.", "values": {"static_permittivity": 11.0, "electronic_permittivity": 8.83, "ionic_permittivity": 2.18, "refractive_index": 2.97, "principal_refractive_indices": [2.971, 2.971, 2.971], "birefringence": 0.0, "reflectance_below_the_gap": 0.246, "electronic_polarisability_Å3_per_formula_unit": 51.4, "static_permittivity_tensor": [[11.0, 0, 0], [0, 11.0, 0], [0, 0, 11.0]], "electronic_permittivity_tensor": [[8.83, 0, 0], [0, 8.83, 0], [0, 0, 8.83]], "born_charges_e": [{"site": "Zn", "mean": 2.28}, {"site": "Mn", "mean": 2.01}, {"site": "Cr", "mean": 1.98, "tensor": [[1.98, 0.61, 0.61], [0.61, 1.98, 0.61], [0.61, 0.61, 1.98]]}, {"site": "Se1", "mean": -1.38, "tensor": [[-1.38, -0.1, -0.1], [-0.1, -1.38, -0.1], [-0.1, -0.1, -1.38]]}, {"site": "Se2", "mean": -1.67, "tensor": [[-1.67, -0.08, -0.08], [-0.08, -1.67, -0.08], [-0.08, -0.08, -1.67]]}], "infrared_active_frequencies_cm-1": [99, 110, 173, 198, 234, 263, 286], "permittivity_that_each_adds": [0.3, 0.0, 0.04, 0.28, 0.02, 1.42, 0.11], "other_optical_frequencies_cm-1": [95, 141, 147, 150, 205, 223, 235, 241, 294], "highest_polar_longitudinal_frequency_cm-1": 292}, "structure": {"cell": {"a": 10.598}, "sites": [["Zn", "4a", 0, 0, 0], ["Mn", "4c", 0.25, 0.25, 0.25], ["Cr", "16e", 0.6251, 0.6251, 0.6251], ["Se", "16e", 0.3857, 0.3857, 0.3857], ["Se", "16e", 0.8656, 0.8656, 0.8656]], "relaxed_in": "r²SCAN", "starting_structure": "a guess, made by putting other elements into another crystal's structure, and relaxing or resizing it with learned potentials"}, "ground_state": {"method": "r²SCAN", "program": "dft", "energy_above_hull_meV_per_atom": 0, "magnetic_order": "ferromagnetic"}, "notes_on_the_results": {"notes": ["Of the 2.18 that the ions add to the mean permittivity, 1.42 comes from the vibration at 263 cm⁻¹ (kinetic energy 74% Cr and 23% Se), 0.30 from that at 99 cm⁻¹ (48% Se, 30% Zn and 14% Cr) and 0.28 from that at 198 cm⁻¹ (53% Se and 33% Zn). The polar vibrations' mean frequency, weighted by what each adds and taken over inverse squares, is 187 cm⁻¹.", "The lowest optical vibration's kinetic energy is 73% Se and 27% Cr, and the highest one's 93% Cr.", "Where the gap without exact exchange is narrow or closed, as it is here, HSE06's electronic permittivity can be far off.", "For comparison, the crystal was relaxed again and calculated wholly in PBEsol, with a U of 2.8 eV on Cr and 3.9 eV on Mn. Its volume there is 0.6% smaller. Its gap on the k-mesh is then 0.25 eV. That gives a mean electronic permittivity of 11.81 and a static one of 13.4, with the lowest vibration at 86 cm⁻¹. That relaxation, and any run in PBEsol with phonons or Berry phases, count in this record's times, but not in its values.", "The remaining notes are on the crystal's structure and ground state.", "The gap depends on the magnetic order: on the k-points of the final runs in r²SCAN, an order with opposed spins at +9.5 meV per Mn or Cr atom has a gap about 0.4 eV wider than the given order's.", "Without a U, the gap in r²SCAN of a compound with moments on an open d shell can be several times too narrow."]}, "run_times": {"this_property": ["r²SCAN finite-difference Γ-point phonons with their ground state (14 atoms, 5×5×5 k-mesh, spin-polarised): 1.9 min on 16 vCPUs (AMD EPYC).", "r²SCAN single point with Berry-phase polarisation (14 atoms, 5×5×5 k-mesh, spin-polarised): 33 s on 4 vCPUs (Intel Xeon).", "r²SCAN single point with Berry-phase polarisation, 8 runs (14 atoms, 5×5×5 k-mesh, spin-polarised): 19 to 32 s each on 16 vCPUs (AMD EPYC), summing to 3.5 min.", "HSE06 single point (14 atoms, 3×3×3 k-mesh, spin-polarised): 36 s on 16 vCPUs (AMD EPYC).", "HSE06 DFPT permittivity and Born charges with their ground state (14 atoms, 3×3×3 k-mesh, 6×6×6 k-mesh for the field's response in a reduced basis, 2×2×2 k-mesh for the exact exchange in that response, spin-polarised): 17 min on 32 vCPUs (AMD EPYC).", "PBEsol+U single point, 14 runs (14 atoms, spin-polarised): from 5 s (16 k-points, light settings) to 21 s (3×3×3 k-mesh) on 4 vCPUs (AMD EPYC), summing to 3.1 min.", "PBEsol+U search for the lowest filling of the orbitals, 2 runs (14 atoms, 2×2×2 k-mesh, spin-polarised, light settings): 5 to 11 s each on 4 vCPUs (AMD EPYC).", "PBEsol+U relaxation (14 atoms, 4×4×4 k-mesh, spin-polarised, 5 steps): 22 s on 4 vCPUs (AMD EPYC).", "PBEsol+U single point with band energies, 3 runs (14 atoms, 5×5×5 k-mesh, spin-polarised): from 15 s (bands at 6 k-points) to 34 s (bands at 33 k-points) on 4 vCPUs (AMD EPYC), summing to 73 s.", "PBEsol+U DFPT Γ-point phonons, permittivity and Born charges with their ground state (14 atoms, 5×5×5 k-mesh, further k-points of its own for the field's response, spin-polarised): 2.3 min on 16 vCPUs (AMD EPYC).", "Together these used 12 vCPU-hours."]}}